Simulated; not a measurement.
{"formula": "Ti5Al2C2N", "space_group": "R-3m", "property": "orbital make-up of the electronic states", "method": {"name": "r²SCAN, with Löwdin's projections of the states", "program": "our DFT code", "known_error": "In our tests on 61 crystals, our DFT code and VASP agreed within 0.05 eV on a centre and 1 point on a share nine times in ten, but another choice of orbitals often changes a share by 10 to 60% of itself, and typically moves a centre by 0.1 eV, or by 0.3 for an early metal's d and 0.7 for a metal's p."}, "notes": ["Our DFT code projects the states on free atoms' orbitals, made orthogonal by Löwdin's method, and our own script averages over energy, so counts and shares are approximate.", "A shell's centre is the mean energy of the middle 80% of its filled states, over all its element's atoms, and its marks are the means around their 10% and 90% points. Its count includes its share of the bonds, so a formally empty shell has one too.", "What a shell has below the lowest energy that is counted, as in the 2s bands of N, O and F, is left out, so its count can be short.", "Energies are from the Fermi level, and states are counted down to −12 eV. A shell may have gaps between its marks, so its centre is a mean and needn't be a level. Weight in a distant band can pull a mark far out, and the centre too.", "Densities of states are of both spins, and are converged to about 5%, except beside narrow peaks and in dips. Those at the Fermi level are averaged over about 0.1 eV, so beside a steep edge they take in its tail.", "The rest of the states lies in shells that aren't named, such as most elements' outer s, or in no orbital, as between the atoms. Most metals' empty p shells aren't projected on, so their neighbours' counts and shares take in part of that weight."], "structure": {"cell": {"a": 3.043, "c": 48.107}, "sites": [["Ti", "3a", 0, 0, 0], ["Ti", "6c", 0, 0, 0.1901], ["Ti", "6c", 0, 0, 0.2838], ["Al", "6c", 0, 0, 0.0968], ["C", "6c", 0, 0, 0.3602], ["N", "3b", 0, 0, 0.5]], "relaxed_in": "r²SCAN", "starting_structure": "a calculated one, made by putting other elements into a structure from the Materials Project or the Crystallography Open Database and relaxing it with the learned potential PET-OMat"}, "values": {"filled_shells": {"Ti 3d": {"electrons_per_atom": 2.8, "centre_eV": -2.56, "lower_mark_eV": -6.5, "upper_mark_eV": -0.5}, "Al 3p": {"electrons_per_atom": 2.3, "centre_eV": -2.72, "lower_mark_eV": -6.5, "upper_mark_eV": -1.0}, "C 2p": {"electrons_per_atom": 3.3, "centre_eV": -3.31, "lower_mark_eV": -4.9, "upper_mark_eV": -2.0}, "N 2p": {"electrons_per_atom": 4.1, "centre_eV": -5.58, "lower_mark_eV": -6.8, "upper_mark_eV": -4.7}}, "states_at_the_fermi_level_per_eV_per_atom": 0.41, "mean_states_per_eV_per_atom_in_ranges_from_the_fermi_level": {"−1.5 to 0 eV": 0.45, "−0.3 to 0 eV": 0.35, "0 to 0.3 eV": 0.4, "0 to 1.5 eV": 0.49}, "shares_at_the_fermi_level_percent": {"Ti 3d": 85, "Al 3p": 7, "C 2p": 2, "N 2p": 1, "the rest": 6}, "states_at_the_fermi_level_per_eV_per_atom_of_its_element": {"Ti 3d": 0.69, "Al 3p": 0.15, "C 2p": 0.032, "N 2p": 0.026}}, "ground_state": {"method": "r²SCAN", "program": "our DFT code", "energy_above_hull_meV_per_atom": 7, "magnetic_order": "none"}, "notes_on_the_results": {"notes": ["Within 1.5 eV of the Fermi level the density of states, per eV and atom and averaged over about 0.1 eV, is highest (0.90) at −1.20 eV. It stays above half of that from −2.08 to −0.98 eV, which reaches beyond those 1.5 eV. Within 1.5 eV of the Fermi level it is lowest (0.30) at −0.80 eV."]}, "run_times": {"this_property": ["Our DFT code, r²SCAN single point with density of states (10 atoms, 13×13×13 k-mesh, 25×25×25 k-mesh for the density of states): 43 s on 16 vCPUs (AMD EPYC)."]}}